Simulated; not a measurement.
{"formula": "Li2CrV(PO4)2(OH)2", "space_group": "P-1", "property": "relaxed structure and formation energy", "method": {"name": "r²SCAN+U (U = 1 eV on Cr and 1 eV on V)", "program": "dft", "known_error": "On oxides and halides with a U in our tests, it missed measured formation enthalpies by 0.03 eV per atom and volumes by 1% on average. Its competing phases and elements may have used any of our builds. Put on one zero, their energies agreed within 0.13 meV per atom in nine of ten, but about one magnetic run in fifty ended in another state."}, "notes": ["A learned potential took the relaxation's first steps, and DFT finished it. No distortion of lower symmetry was looked for, except any that an order of spins or orbitals brings, so the crystal may be unstable against one.", "The hull is built from a list of measured and predicted phases of these elements, in the same method. Most of those were relaxed by a learned potential and then loosely by DFT, which in a few left the potential's cell as it was.", "The energies of the metals with a U, and of O₂, F₂ and Cl₂, each have a shift that is fitted to measured formation enthalpies.", "A label such as O1 counts that element's sites, in the structure's order.", "In our tests on oxides, the gap in r²SCAN with a U missed measured ones by 0.5 eV on average, and was about as often too wide as too narrow.", "r²SCAN+U can choose the wrong magnetic order, or give one to a crystal that really has none."], "caution": "Some of these results are doubtful; see the notes after them.", "structure": {"cell": {"a": 5.113, "b": 5.315, "c": 7.248, "alpha": 106.4, "beta": 109.02, "gamma": 97.6}, "sites": [["Li", "2i", 0.2557, 0.6064, 0.6761], ["Cr", "1a", 0, 0, 0], ["V", "1b", 0, 0, 0.5], ["H", "2i", 0.3576, 0.0656, 0.8478], ["P", "2i", 0.321, 0.6351, 0.2672], ["O", "2i", 0.1115, 0.6574, 0.3819], ["O", "2i", 0.1606, 0.9555, 0.7792], ["O", "2i", 0.2637, 0.7869, 0.113], ["O", "2i", 0.3085, 0.3363, 0.1617], ["O", "2i", 0.3717, 0.2503, 0.571]], "relaxed_in": "r²SCAN+U (U = 1 eV on Cr and 1 eV on V)", "before_relaxation": {"source": "a calculated one from the Materials Project", "space_group": "P-1", "cell": {"a": 5.174, "b": 5.407, "c": 7.365, "alpha": 106.17, "beta": 108.66, "gamma": 98}, "sites": [["Li", "2i", 0.2561, 0.605, 0.6774], ["Cr", "1a", 0, 0, 0], ["V", "1b", 0, 0, 0.5], ["H", "2i", 0.3596, 0.0602, 0.8435], ["P", "2i", 0.3218, 0.6379, 0.2668], ["O", "2i", 0.114, 0.6597, 0.3818], ["O", "2i", 0.1614, 0.9526, 0.7786], ["O", "2i", 0.2719, 0.7963, 0.1187], ["O", "2i", 0.3039, 0.3421, 0.1584], ["O", "2i", 0.3715, 0.2543, 0.5742]]}}, "values": {"formation_energy_eV_per_atom": -2.358, "energy_above_hull_meV_per_atom": 2, "band_gap_eV": 1.67, "gap_is_direct": false, "least_direct_gap_eV": 1.72, "density_g_per_cm3": 3.27, "volume_Å3_per_atom": 9.62, "magnetic_order": "ferromagnetic", "kind_of_order_is_decided_in_this_method": false, "net_moment_μB_per_formula_unit": 5.0, "dimensions_of_bonding": 3, "is_polar": false, "nearest_neighbours_Å": {"H–O": 0.98, "P–O": 1.53, "Cr–O": 1.98, "Li–O": 1.98, "V–O": 1.99}, "neighbours": {"Li": "5 O at 1.98 to 2.13 Å", "Cr": "6 O (2 at 1.98, 2 at 1.99 and 2 at 2.00 Å) [CrO₆ octahedron, angles 86 to 94°]", "V": "6 O (2 at 1.99 and 4 at 2.02 Å) [VO₆ octahedron, angles 84 to 96°]", "H": "1 O at 0.98 Å, facing 1 O at 1.89 Å (O–H···O 160°)", "P": "4 O (1 at 1.53, 2 at 1.54 and 1 at 1.55 Å)", "O1": "1 P at 1.55 Å, 1 V at 2.02 Å and 2 Li at 2.03 and 2.13 Å", "O2": "1 H at 0.98 Å, 1 Li at 1.98 Å, 1 Cr at 2.00 Å and 1 V at 2.02 Å", "O3": "1 P at 1.53 Å and 1 Cr at 1.99 Å (P–O–Cr 141°)", "O4": "1 P at 1.54 Å, 1 Cr at 1.98 Å and 1 Li at 2.09 Å", "O5": "1 P at 1.54 Å, 1 V at 1.99 Å and 1 Li at 2.07 Å"}, "shortest_distances_of_other_pairs_Å": {"Li–Li": 2.81, "Li–V": 2.98, "Li–Cr": 3.4, "Cr–V": 3.62}, "lowest_mixture_of_other_formulas": [{"formula": "LiCr(PO4)(OH)", "space_group": "P-1", "share_of_atoms": 0.5, "formation_energy_eV_per_atom": -2.337, "structure_is_from": "the Materials Project"}, {"formula": "LiV(PO4)(OH)", "space_group": "P-1", "share_of_atoms": 0.5, "formation_energy_eV_per_atom": -2.382, "structure_is_from": "the Materials Project"}], "energy_above_that_mixture_meV_per_atom": 2}, "notes_on_the_results": {"notes": ["Through its 5 O, Li shares edges with 1 Li, 2 V and 1 P, and corners with 2 Cr and 2 P. Through its 6 O, Cr shares corners with 4 Li, 2 V and 4 P. Through its 6 O, V shares edges with 4 Li, and corners with 2 Cr and 4 P. Through its 4 O, P shares an edge with 1 Li, and corners with 2 Li, 2 Cr and 2 V.", "The formation energy is relative to bcc Li, Cr's fitted energy, V's fitted energy, H₂ molecules, black P (measured enthalpies usually start from red P or else from white P, which lies higher) and O₂'s fitted energy.", "Another structure of this formula, one from the Materials Project in space group P-1 too, lies 3 meV per atom below the crystal, which counts as a tie, and has nearly the same volume.", "The magnetic order is undecided, since the lowest states are too close to rank with confidence.", "Occupations of the d shells' natural orbitals, out of 1 for each spin, with U = 1 eV on Cr and 1 eV on V: Cr, majority 0.98 × 3, 0.30, 0.27 and minority 0.23, 0.21, 0.08 × 2, 0.06; V, majority 0.99 × 2, 0.25, 0.22, 0.13 and minority 0.21, 0.20, 0.10, 0.06, 0.05.", "The electrons with a U may settle in several states, and this is the lowest that a search found in this cell.", "The band gap is indirect, from the zone-boundary point k = (0.5, −0.5, 0) to the zone-boundary point k = (0, 0.5, 0). Both edges of the gap belong to the majority spin. The least direct gap within one spin lies at the zone-boundary point k = (0, 0.5, −0.5). Here k is in the reciprocal axes of the conventional cell."]}, "run_times": {"relaxation_and_ground_state": ["The learned potential PET-OMat, first guess at the structure, which DFT may not use (18 atoms): 9 s on 4 vCPUs (Intel Xeon).", "r²SCAN+U single point, 24 runs (spin-polarised): from 5 s (18 atoms, 60 k-points, light settings) to 59 s (18 atoms, 270 k-points) on 16 vCPUs, summing to 7.2 min.", "r²SCAN+U single point, 3 runs (18 atoms, light settings): from 20 s (60 k-points) to 23 s (40 k-points, spin-polarised) on 4 vCPUs (Intel Xeon), summing to 65 s.", "r²SCAN+U search for the lowest filling of the orbitals, 2 runs (18 atoms, 18 k-points, spin-polarised, light settings): 24 to 71 s each on 4 vCPUs (Intel Xeon).", "r²SCAN+U relaxation (18 atoms, 60 k-points, spin-polarised, 10 steps): 35 s on 16 vCPUs (Intel Xeon).", "r²SCAN+U single point with band energies, 2 runs (18 atoms, 270 k-points, spin-polarised): 41 s (bands at 81 k-points) and 56 s (bands at 186 k-points) on 16 vCPUs (Intel Xeon).", "Together these used 2.7 vCPU-hours."]}}